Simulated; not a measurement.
{"formula": "Ca2ZnN2", "space_group": "I4/mmm", "property": "point defect", "of": {"defect": "Zn on N's site"}, "method": {"name": "DD-RSH-CAM supercell at one k-point, with the atoms held where r²SCAN left them after a search in PBEsol, and corrected for its size", "program": "VASP 6.6.1, with our DFT code for the band gap and the permittivities, and pydefect 0.10.1 for the correction", "known_error": "This sort of defect wasn't checked systematically, but donors' levels deeper than 0.1 eV were 0.4 eV from measured ones on average, and anion vacancies' 0.2 eV."}, "notes": ["Charges from +3 to −3 were calculated, in a supercell of 60 atoms whose images lie 10.1 Å apart. There, at one mean-value k-point, away from Γ, VASP relaxed 21 defect structures with PBEsol, and then, with r²SCAN, the best at each charge that the defect held. A relaxation stops, often at its first step in the second functional, once it is predicted to gain under 4 meV more in the first or 8 meV in the second, and that gain is counted. One that runs out of steps may have up to 50 meV left. The size correction (after Kumagai and Oba) uses a static permittivity of 14.0 to 14.1 by axis."], "caution": "Some of these results are doubtful; see the notes after them.", "structure": {"cell": {"a": 3.571, "c": 12.503}, "sites": [["Ca", "4e", 0, 0, 0.3369], ["Zn", "2a", 0, 0, 0], ["N", "4e", 0, 0, 0.1456]], "relaxed_in": "r²SCAN", "starting_structure": "a measured one from the Crystallography Open Database"}, "values": {"host_band_gap_eV": 2.1, "stable_charges": [3, 1, 0], "further_charges_may_be_stable": true, "transition_levels": [{"charges": "+3/+1", "above_valence_band_eV": 0.99, "below_conduction_band_eV": 1.11}, {"charges": "+1/0", "above_valence_band_eV": 1.45, "below_conduction_band_eV": 0.65}]}, "ground_state": {"method": "r²SCAN", "program": "our DFT code", "energy_above_hull_meV_per_atom": 0, "magnetic_order": "none"}, "notes_on_the_results": {"notes": ["VASP then ran DD-RSH-CAM on five of the defect's structures and on the perfect cell, with the atoms held. Those are the states that were stable in r²SCAN or might become so, and the hybrid hasn't tested any other charge. The valence-band top is the perfect cell's highest level, moved by r²SCAN's step from its k-point to the true top, and the gap of 2.1 eV is DD-RSH-CAM's by our DFT code. DD-RSH-CAM's share of exact exchange falls from 100% at short range to 17% at long range, which is the inverse of the crystal's electronic permittivity, and is half way between at 0.4 Å.", "A charge of −1 isn't counted, since its last carriers may belong to the host, and stay near the defect only in so small a cell. But it may be a real state of the defect.", "As the Fermi level rises through the gap, the defect's charge seems to go from +3 to +1, then 0, then −1. (+3/+1) lies 0.99 eV above the valence-band top and 1.11 eV below the conduction-band bottom. It takes more than one electron at once (negative U), and there the charge +2 lies 0.45 eV higher. (+1/0) lies 1.45 eV above the valence-band top and 0.65 eV below the conduction-band bottom. (0/−1) isn't settled, and came out 1.66 eV above the valence-band top and 0.44 eV below the conduction-band bottom.", "Counting from the valence-band top, the study from r²SCAN's energies, in HSE06's gap of 1.6 eV, has (+3/+1) at 0.44 eV; (+1/0) at 1.19 eV. That puts (+3/+1) 1.21 eV and (+1/0) 0.46 eV below HSE06's conduction-band bottom.", "At a charge of −1, with two unpaired electrons and 54% of the atoms' spin on two Zn and five N, it has 1 Zn at 2.20 Å and 5 Ca at 2.71 to 2.79 Å, where N had 1 Zn at 1.82 Å and 5 Ca at 2.39 to 2.53 Å. At a charge of 0, with one unpaired electron, it has 1 Zn at 2.23 Å and 5 Ca at 2.72 to 2.75 Å, where N had 1 Zn at 1.82 Å and 5 Ca at 2.39 to 2.53 Å. At a charge of +1, it has 1 Zn at 2.27 Å and 5 Ca at 2.69 to 2.75 Å, where N had 1 Zn at 1.82 Å and 5 Ca at 2.39 to 2.53 Å. At a charge of +3, it has 3 N at 1.98 to 2.02 Å and 3 Ca at 2.57 Å, where N had 1 Zn at 1.82 Å and 5 Ca at 2.39 to 2.53 Å (of which 2 Ca are now 4.23 to 4.29 Å away and 1 Zn is now 3.55 Å away), and lies 2.3 Å off the site.", "No charge more positive than +3 was calculated, though it may reach one, so a level may be missing. Each charge's spin was chosen at a k-point that splits degenerate levels, and in PBEsol unless another came close there, so a higher one may be the true one. At a charge of +3 it has moved so far that it is really an interstitial beside a vacancy. Only the nearest neighbours are listed, so longer bonds may be left out.", "The remaining notes are on the crystal's structure and ground state.", "At its size, the gap in r²SCAN is typically 20 to 40% too narrow, by our tests, and can be under half the real one."]}, "run_times": {"this_property": ["Our DFT code, r²SCAN DFPT permittivity and Born charges with their ground state (5 atoms, 288 k-points, further k-points of its own for the field's response): 21 s on 4 vCPUs (AMD EPYC).", "Our DFT code, RPA@r²SCAN dielectric matrix at one q-point with its ground state (5 atoms, 9 k-points, 716 empty bands, 150 eV screening cutoff): 7 s on 4 vCPUs (AMD EPYC).", "Our DFT code, DD-RSH-CAM single point (5 atoms, 243 k-points): 21 s on 16 vCPUs (AMD EPYC).", "Our DFT code, DD-RSH-CAM's screened stand-in single point with band energies (5 atoms, 243 k-points, bands at 4 k-points): 47 s on 16 vCPUs (AMD EPYC).", "Our DFT code, r²SCAN single point (5 atoms, 147 k-points): 5 s on 4 vCPUs (AMD EPYC).", "Our DFT code, HSE06 single point with band energies (5 atoms, 243 k-points, bands at 4 k-points): 34 s on 16 vCPUs (AMD EPYC).", "Our DFT code, r²SCAN single point with band energies (5 atoms, 243 k-points, bands at 4 k-points): 5 s on 4 vCPUs (AMD EPYC).", "Our DFT code, r²SCAN DFPT Γ-point phonons, permittivity and Born charges with their ground state (5 atoms, 288 k-points, further k-points of its own for the field's response): 30 s on 4 vCPUs (Intel Xeon 6975P-C).", "pydefect, finite-size charge corrections, 27 runs: 2 to 3 s each on 4 vCPUs, summing to 64 s.", "Its runs, timed or not, include those on the perfect crystal, and the semilocal search for the defect's structures."]}}